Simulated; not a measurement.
{"formula": "TaV2MoO6", "space_group": "R3", "property": "relaxed structure and formation energy", "method": {"name": "r²SCAN+U (U = 1 eV on V and 2.7 eV on Mo)", "program": "dft", "known_error": "On oxides and halides with a U in our tests, it missed measured formation enthalpies by 0.03 eV per atom and volumes by 1% on average. Its competing phases and elements may have used any of our builds. Put on one zero, their energies agreed within 0.13 meV per atom in nine of ten, but about one magnetic run in fifty ended in another state."}, "notes": ["A learned potential took the relaxation's first steps, and DFT finished it. No distortion of lower symmetry was looked for, except any that an order of spins or orbitals brings, so the crystal may be unstable against one.", "The values with spin–orbit coupling rest on a further run, with no atom moved and the spins started along c. All the others leave it out.", "The hull is built from a list of measured and predicted phases of these elements, in the same method. Most of those were relaxed by a learned potential and then loosely by DFT, which in a few left the potential's cell as it was.", "The energies of the metals with a U, and of O₂, F₂ and Cl₂, each have a shift that is fitted to measured formation enthalpies.", "A label such as V1 counts that element's sites, in the structure's order.", "The formation energy is relative to bcc Ta, V's fitted energy, Mo's fitted energy and O₂'s fitted energy.", "Our list of phases has no other structure of this formula, so none was compared.", "Its gap is called direct or indirect in the zone of the magnetic cell, which is twice as large as the crystal's primitive cell and folds its bands.", "The gap in r²SCAN+U may be too narrow, but a U on Mo or W can also open a gap in a crystal that is really a metal.", "r²SCAN+U can choose the wrong magnetic order, or give one to a crystal that really has none."], "caution": "Some of these results are doubtful; see the notes after them.", "values": {"formation_energy_eV_per_atom": -2.499, "energy_above_hull_meV_per_atom": 69, "band_gap_eV": 1.67, "gap_is_direct": true, "least_direct_gap_eV": 1.67, "density_g_per_cm3": 6.98, "volume_Å3_per_atom": 11.3, "magnetic_order": "antiferromagnetic", "kind_of_order_is_decided_in_this_method": false, "net_moment_μB_per_formula_unit": 0.0, "formation_energy_with_spin_orbit_eV_per_atom": -2.497, "band_gap_with_spin_orbit_eV": 1.55, "dimensions_of_bonding": 3, "is_polar": true, "nearest_neighbours_Å": {"Ta–O": 1.96, "V–O": 2.09, "Mo–O": 2.11}, "neighbours": {"Ta": "6 O (3 at 1.96 and 3 at 2.06 Å) [TaO₆ octahedron, angles 83 to 96°]", "V1": "6 O (3 at 2.12 and 3 at 2.13 Å) [VO₆ octahedron, angles 79 to 96°]", "V2": "6 O (3 at 2.09 and 3 at 2.16 Å) [VO₆ octahedron, angles 83 to 100°]", "Mo": "6 O (3 at 2.11 and 3 at 2.18 Å) [MoO₆ octahedron, angles 83 to 94°]", "O1": "1 Ta at 2.06 Å, 2 V at 2.09 and 2.13 Å and 1 Mo at 2.11 Å", "O2": "1 Ta at 1.96 Å, 2 V at 2.12 and 2.16 Å and 1 Mo at 2.18 Å"}, "shortest_distances_of_other_pairs_Å": {"V–Mo": 2.76, "Ta–V": 2.78, "Ta–Mo": 3.83, "V–V": 3.85}, "lowest_mixture_of_other_formulas": [{"formula": "TaVO4", "space_group": "I4_1md", "share_of_atoms": 0.4, "formation_energy_eV_per_atom": -2.959, "structure_is_from": "the Materials Project"}, {"formula": "V2O3", "space_group": "C2/c", "share_of_atoms": 0.333, "formation_energy_eV_per_atom": -2.517, "structure_is_from": "the Materials Project"}, {"formula": "TaMoO4", "space_group": "P-42_1m", "share_of_atoms": 0.2, "formation_energy_eV_per_atom": -2.725, "structure_is_from": "our own calculations"}, {"formula": "Mo", "share_of_atoms": 0.067}], "energy_above_that_mixture_meV_per_atom": 69}, "structure": {"cell": {"a": 5.182, "c": 14.574}, "sites": [["Ta", "3a", 0, 0, 0], ["V", "3a", 0, 0, 0.1906], ["V", "3a", 0, 0, 0.6913], ["Mo", "3a", 0, 0, 0.5022], ["O", "9b", 0.0084, 0.7016, 0.0916], ["O", "9b", 0.0193, 0.3326, 0.5979]], "relaxed_in": "r²SCAN+U (U = 1 eV on V and 2.7 eV on Mo)", "before_relaxation": {"source": "a calculated one from the Alexandria database", "space_group": "R3", "cell": {"a": 5.345, "c": 14.442}, "sites": [["Ta", "3a", 0, 0, 0], ["V", "3a", 0, 0, 0.1966], ["V", "3a", 0, 0, 0.6944], ["Mo", "3a", 0, 0, 0.5018], ["O", "9b", 0.014, 0.7102, 0.0924], ["O", "9b", 0.0274, 0.334, 0.5982]]}}, "notes_on_the_results": {"notes": ["Through its 6 O, Ta shares a face with 1 V, edges with 3 V, and corners with 3 V and 6 Mo. Through its 6 O, V1 shares a face with 1 Ta, edges with 3 Mo, and corners with 3 Ta and 6 V (V–O–V 129 to 132°). Through its 6 O, V2 shares a face with 1 Mo, edges with 3 Ta, and corners with 6 V (V–O–V 129 to 132°) and 3 Mo. Through its 6 O, Mo shares a face with 1 V, edges with 3 V, and corners with 6 Ta and 3 V.", "The lowest calculated mixture of competing phases rests on the fitted energy of Mo, with which that metal's compounds are usually off by 0.1 eV for each of its atoms, and seldom by over 0.3. Alloys and other metal-rich compounds of Mo are left out in r²SCAN+U, and one of them might lower the mixture.", "The magnetic order is undecided, since the runs disagree on how the lowest states rank.", "Occupations of the d shells' natural orbitals, out of 1 for each spin, with U = 2.7 eV on Mo and 1 eV on V: V1, majority 0.96 × 2, 0.87, 0.16 × 2 and minority 0.14 × 2, 0.06, 0.05 × 2; V2, majority 0.95 × 2, 0.87, 0.17 × 2 and minority 0.14 × 2, 0.06, 0.05 × 2; Mo, majority 0.98 × 2, 0.95, 0.29 × 2 and minority 0.24 × 2, 0.18, 0.12 × 2."]}, "run_times": {"relaxation_and_ground_state": ["The learned potential PET-OMat, first guess at the structure, which DFT may not use (10 atoms): 8 s on 4 vCPUs (AMD EPYC).", "r²SCAN+U single point, 13 runs: from 8 s (10 atoms, 98 k-points, light settings) to 31 s (10 atoms, 7×7×7 k-mesh, spin-polarised) on 4 vCPUs (AMD EPYC), summing to 3.2 min.", "r²SCAN+U single point, 9 runs (20 atoms, spin-polarised): from 12 s (64 k-points, light settings) to 44 s (54 k-points, light settings) on 16 vCPUs, summing to 2.8 min.", "r²SCAN+U relaxation, 4 runs (spin-polarised): from 11 s (10 atoms, 98 k-points, 7 steps) to 25 s (20 atoms, 48 k-points, 7 steps) on 16 vCPUs (AMD EPYC), summing to 65 s.", "r²SCAN+U single point with band energies, 2 runs (20 atoms, 196 k-points, spin-polarised): 23 s (bands at 26 k-points) and 26 s (bands at 46 k-points) on 16 vCPUs (AMD EPYC).", "r²SCAN+U single point with band energies (20 atoms, 32 k-points, bands at 10 k-points, spin-polarised): 23 s on 4 vCPUs (AMD EPYC).", "r²SCAN+U+SOC single point with band energies, 2 runs (20 atoms, 32 k-points): 49 s (bands at 10 k-points) and 3.0 min (with a search for the band edges over many further k-points) on 16 vCPUs (AMD EPYC).", "Together these used 2.5 vCPU-hours."]}}